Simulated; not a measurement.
{"fragment": "Al(C2H5)2F", "formula": "AlC4H10F", "face": "Ni₂Al₃(10-11)", "about": "Part of a network of reactions for the thermal atomic layer deposition of Ni2Al3 on itself. The slab was cut from the crystal at rev-vdW-DF2's lattice (a = 4.023, c = 4.895 Å), and is 8.5 Å thick, with its lowest 56% of atoms held and Al outermost. In rev-vdW-DF2 it had the lowest surface energy of 27 endings of 9 low-index faces that aren't polar, each in its smallest cell, at chemical potentials midway between those of the film's equilibria with its two neighbouring solids. In rev-vdW-DF2's tests of this slab with Cl, CO and an adatom, a finer k-mesh than the energies' moved an energy of adsorption by up to 0.01 eV (0.9%), a wider cell (where the site was the same) by 0.01 eV (0.9%), and more held layers by 0.04 eV (2.9%), where the percentages are of those energies' mean size.", "method": "Plane-wave PAW DFT. rev-vdW-DF2 made the structures and vibrations, from starts that learned potentials proposed, and r²SCAN+rVV10, optB88-vdW and RPBE are single points on those structures. optB88-vdW is close kin to rev-vdW-DF2, so their agreement shows little, and RPBE has no dispersion, so it binds large fragments too weakly. A star marks what is adsorbed. Each fragment is alone in its cell on a clean face, where a film that grows is crowded and rough. Energies are electronic, with no zero-point energy unless they say so. The slab is Al60Ni30, with its lowest 50 atoms held, in a cell of 1.21 nm² by 27.5 Å, with a dipole correction. Its k-mesh is 2×2 shifted for structures and 3×3 for energies, which are extrapolated from a Gaussian smearing of 0.2 eV. Each energy had a search for lower electronic states. rev-vdW-DF2's also tested for a magnet, and the other methods have spin only where it found one. Free molecules and solids were relaxed in rev-vdW-DF2 too, in cells and meshes of their own, and each method has one cutoff for them and the slab. Atoms count as bonded within 1.22 times the sum of their covalent radii plus 0.1 Å, and hollows of different stacking aren't told apart. Wavenumbers are with the slab held still, so by the reduced mass the stretch of a bond to one of its atoms is too low, by up to about half where that atom is much the lighter.", "search": "The learned potential PET-MAD relaxed 112 starts, which were made by docking it at random sites. It then tried 96 changes to the lowest. Another learned potential relaxed 144 more starts. DFT relaxed 5 of the proposed structures.", "known_errors": ["Against 9 binding energies of H, O and small molecules on Ru, Rh and Ir, derived from measurements, the mean absolute error was 0.33 eV (29% of the mean size) in rev-vdW-DF2, 0.49 (43%) in r²SCAN+rVV10, 0.33 (29%) in optB88-vdW and 0.29 (25%) in RPBE. In rev-vdW-DF2, all of them were too strong. RPBE's error is mostly that of NH₃ and two alkanes, which it binds too weakly or not at all. In rev-vdW-DF2, 7 differences between them of over 0.2 eV (0.61 on average) were 25% off, and 100% had the right sign. So rev-vdW-DF2 missed our pass mark (0.2 eV and 25%, with differences under 50% off and 85% right in sign). Trends between faces are barely tested. No measured case had a halogen, a precursor or a large ligand, or was on Mo or a compound.", "In all 26 whole reactions that were checked against tabulated enthalpies (of metal halides, carbonyls and RuO₄), all four methods put the way from the gaseous precursor to the film too far uphill, by a mean 1.6 to 1.9 eV a molecule (47% to 57% of the mean size). Their spread doesn't show this error, and how it's shared among the steps is unknown.", "A random 75 early fragments were searched again, about three times as hard and from another seed. In rev-vdW-DF2 that found a state over 0.1 eV lower (3% of a mean formation energy) in 6 of them, by at most 0.8 eV. The larger ones among them had had about 50 to 65 starts on PET-MAD, where later ones have 112."], "first_starts_that_became_something_else_on_PET-MAD": {"Al(C2H5)F* + C2H5*": 3, "Al(C2H5)2* + F*": 1}, "adsorption_energy_eV": {"reaction": "Al(C2H5)2F(g) → Al(C2H5)2F*", "rev-vdW-DF2": -1.89, "r²SCAN+rVV10": -2.05, "optB88-vdW": -2.01, "RPBE": -1.03, "range": "1.02 eV, 58% of their mean size (0.16 eV without RPBE)", "signs": "agree"}, "formation_energy_eV": {"reaction": "Al(solid) + 4 CH4(g) + HF(g) → Al(C2H5)2F* + 3.5 H2(g)", "rev-vdW-DF2": -0.37, "r²SCAN+rVV10": -0.23, "optB88-vdW": -0.75, "RPBE": 0.91, "range": "1.66 eV, 294% of their mean size (0.52 eV without RPBE)", "signs": "differ, but only by RPBE's"}, "desorption": {"about": "Whole, by detailed balance with an ideal gas, assuming that every collision sticks with no barrier, on 15 sites a nm². It may react sooner. The adsorbate's atoms vibrate harmonically on a rigid slab, with imaginary modes and those under 50 cm⁻¹ raised to that, which understates the entropy of what is loosely bound.", "°C": [200, 300, 400], "rev-vdW-DF2_zero_point_change_on_adsorbing_eV": -0.01, "free_energy_of_adsorption_at_10_Pa_eV": {"rev-vdW-DF2": [-0.53, -0.26, 0.02], "r²SCAN+rVV10": [-0.69, -0.42, -0.14], "optB88-vdW": [-0.66, -0.38, -0.11], "RPBE": [0.32, 0.6, 0.87]}, "log10_rate_constant_per_s": {"rev-vdW-DF2": [-1.8, 1.6, 4.0], "r²SCAN+rVV10": [-3.5, 0.2, 2.7], "optB88-vdW": [-3.1, 0.5, 3.0], "RPBE": [7.3, 9.1, 10.4], "range": [10.8, 8.9, 7.7], "range_without_RPBE": [1.7, 1.4, 1.3]}}, "in_rev-vdW-DF2": {"bonded": "Al to 1 Al; F to 1 Al", "bonds_to_the_slab_Å": {"Al1–Al(s)": [2.65], "F16–Al(s)": [1.83]}, "own_bonds_Å": {"Al1–C2": 1.99, "C2–C5": 1.54, "Al1–C9": 1.99, "C9–C12": 1.53, "Al1–F16": 1.9}, "bader_charge_e": -0.42, "bader_charges_e": {"Al1": 2.07, "C2": -0.65, "C5": 0.03, "C9": -0.62, "C12": 0.03, "F16": -0.96}, "work_function_eV": {"clean": 3.87, "with_it": 4.12}, "largest_move_of_a_slab_atom_Å": 0.31, "wavenumbers_cm-1": "32 44 52 62 82 90 106 120 156 179 216 231 240 285 369 399 515 572 584 619 884 896 921 928 980 999 1146 1167 1209 1215 1328 1358 1387 1390 1420 1437 1440 1452 2796 2881 2894 2897 2915 2923 2935 2948 2963 2970", "poses_and_their_eV_above_it_on_the_structures_mesh": [["Al to 1 Al; F to 1 Al", 0.0], ["Al to 4 Al; F to 1 Al", 0.06], ["Al to 4 Al; C to 1 Al; F to 1 Al", 0.19], ["Al to 4 Al; C to 1 Al; F to 1 Al", 0.22]], "structure_Å": "Al1 0.00 0.00 2.65; C2 -0.45 1.74 3.50; H3 -1.01 1.51 4.43; H4 -1.15 2.32 2.87; C5 0.77 2.61 3.85; H6 1.34 2.89 2.95; H7 0.50 3.55 4.36; H8 1.48 2.07 4.51; C9 0.75 -1.41 3.84; H10 1.60 -0.95 4.36; H11 0.00 -1.61 4.63; C12 1.19 -2.74 3.21; H13 1.71 -3.41 3.91; H14 0.33 -3.30 2.80; H15 1.90 -2.56 2.38; F16 -1.67 -0.62 1.99; Al(s) 0.99 -0.05 0.19; Al(s) -1.89 -0.87 0.19"}, "run_times": ["a search for a fragment's poses with the learned potential PET-MAD (106 atoms): 1,052 s on 16 vCPUs (Intel Xeon).", "relaxations with a learned potential, and not DFT (106 atoms): 21 s on one shared H100.", "rev-vdW-DF2 relaxation of a slab, 6 runs (90 to 106 atoms): 31 to 439 s each on 16 vCPUs (AMD EPYC).", "rev-vdW-DF2 single point on a slab, with a search for lower electronic states, 4 runs (90 to 106 atoms): 22 to 604 s each on 16 vCPUs (AMD EPYC, Intel Xeon).", "r²SCAN+rVV10 single point on a slab, with a search for lower electronic states, 2 runs (90 to 106 atoms): 209 to 309 s each on 16 vCPUs (AMD EPYC, Intel Xeon).", "optB88-vdW single point on a slab, with a search for lower electronic states, 2 runs (90 to 106 atoms): 115 to 123 s each on 16 vCPUs (Intel Xeon).", "RPBE single point on a slab, with a search for lower electronic states, 2 runs (90 to 106 atoms): 57 to 205 s each on 16 vCPUs (Intel Xeon).", "rev-vdW-DF2 force constants of an adsorbate by finite differences in the DFT code, 3 runs (106 atoms): 478 to 586 s each on 16 vCPUs (AMD EPYC)."]}